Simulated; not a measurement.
{"formula": "Y2AsO", "space_group": "R-3m", "property": "Bader charges", "method": {"name": "r²SCAN, with Bader's analysis of the density", "program": "our DFT code", "known_error": "In our tests on over 100 crystals, our DFT code's and VASP's mean charges of an element differed by 0.01 e in the median, and by about 0.3 e at most, in perchlorates, where our DFT code's match a calculation with all the electrons."}, "notes": ["A Bader charge is not an oxidation state: in a salt it's usually smaller, and in an alloy it also counts how the atoms share the space.", "Our own script averages the atoms' charges, and gives any maximum of the density on a bond between two like atoms of a non-metal or metalloid to those atoms.", "Electrons between the atoms, as in an electride, count as an atom's unless the density has a maximum there."], "values": {"mean_charges_e": {"Y": 1.75, "As": -1.93, "O": -1.57}, "mean_basin_volumes_Å3": {"Y": 15.1, "As": 29.7, "O": 15.6}}, "structure": {"cell": {"a": 3.783, "c": 18.292}, "sites": [["Y", "6c", 0, 0, 0.239], ["As", "3a", 0, 0, 0], ["O", "3b", 0, 0, 0.5]], "relaxed_in": "r²SCAN", "starting_structure": "a guess, made by putting other elements into a known structure and scaling its cell"}, "ground_state": {"method": "r²SCAN", "program": "our DFT code", "energy_above_hull_meV_per_atom": 279, "magnetic_order": "none"}, "notes_on_the_results": {"notes": ["The remaining notes are on the crystal's structure and ground state.", "Another structure of this formula, one from Alexandria in space group Pmmn, lies 237 meV per atom below the crystal."]}, "run_times": {"this_property": ["Our DFT code, r²SCAN single point with Bader charges (4 atoms, 2,916 k-points): 14 s on 4 vCPUs (AMD EPYC)."]}}